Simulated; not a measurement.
{"formula": "LaMnCuC", "space_group": "P4/nmm", "property": "magnetocrystalline anisotropy and orbital moments", "method": {"name": "r²SCAN with spin–orbit coupling, in the projected form, by second variation, summed by tetrahedra", "program": "dft", "known_error": "On 20 ferromagnetic metals in our tests, given their measured structures and orders, it had the measured easy direction for 16 and the anisotropy constant within a factor of two for 10, but another order can reverse its sign. r²SCAN has no unique form for spins that can tilt. On 60 random magnets with small cells, in the DFT code but with smearing, older PAW data and coarser k-meshes, the spin–orbit part in its multicollinear form, which we trust less, differed from the projected form's by a median of 21%, and had the other sign for 6. In the projected form, second variation came within 10% of self-consistent runs for 56 of the 58 of those that had both."}, "notes": ["In the calculated order, spins are opposed in all of the Mn–Mn pairs at 2.44 Å and in none at 3.45 Å. The real crystal's pattern can be another.", "The anisotropy is for 0 K, and includes the dipolar energy.", "The remaining notes are on the crystal's structure and ground state.", "r²SCAN can give a metal moments that are too large, or that the real one lacks, and can choose the wrong order."], "structure": {"origin_choice": 2, "cell": {"a": 3.45, "c": 10.577}, "sites": [["La", "2c", 0.25, 0.25, 0.2491], ["Mn", "2a", 0.75, 0.25, 0], ["Cu", "2b", 0.75, 0.25, 0.5], ["C", "2c", 0.25, 0.25, 0.8864]], "relaxed_in": "r²SCAN", "starting_structure": "a calculated one from the Alexandria database"}, "values": {"anisotropy_constant_MJ_per_m3": 0.84, "anisotropy_energy_meV_per_magnetic_atom": 0.33, "easy_axis": "c", "direction_is_clear_of_the_k_point_error": true}, "ground_state": {"method": "r²SCAN", "program": "dft", "energy_above_hull_meV_per_atom": 148, "magnetic_order": "antiferromagnetic"}, "notes_on_the_results": {"notes": ["Spin–orbit coupling is added to the collinear state by second variation. In r²SCAN the spin moments within atomic spheres are Mn ±2.56 μB.", "The easy axis is c. Spins at right angles to it, along a, cost 0.328 meV per magnetic atom more, so K = 0.84 MJ/m³, to within about 0.03 from the k-points and how they are summed.", "In meV per magnetic atom, the energy along a less that along c is made of +0.250 from spin–orbit coupling in second variation with smearing, +0.024 from removing the smearing and +0.054 from the dipolar fields between the atoms (without a sample's shape). Half the change in each element's spin–orbit energy is La +0.134, Mn +0.109, Cu +0.003, C +0.000. That splits what two elements cause together equally between them, and would add up to the first part if second order were exact.", "Orbital moments projected on orthogonalised (Löwdin) atomic orbitals are all under 0.002 μB.", "The dipolar part is summed over the spin density of the run without spin–orbit coupling. It leaves out each atom's field on itself, taking an atom to be all the points that lie nearest to it. With touching spheres as the atoms, it would be +0.059 meV per magnetic atom, in place of +0.054.", "In its projected form, r²SCAN sees the spin density only along the direction that is being tested, so a tilt of the spins away from that direction has no exchange field.", "The finest k-mesh has 2,304 points. The directions' energies are summed on it by tetrahedra, which have no smearing but converge more slowly with the k-mesh. The density, the spin and orbital moments and the elements' shares have a Gaussian smearing of 0.1 eV. The PAW data and the cutoff, of 528 eV, are the defaults of the DFT code."]}, "run_times": {"this_property": ["r²SCAN single point (8 atoms, 288 k-points, spin-polarised): 69 s on 4 vCPUs (Intel Xeon).", "NumPy and SciPy, dipolar sum over the spin density: 7 s on 4 vCPUs (Intel Xeon).", "r²SCAN single point with force-theorem magnetic anisotropy, continued from the converged state (8 atoms, 288 k-points, 2,304-point k-mesh for the non-self-consistent bands, spin-polarised): 8.5 min on 4 vCPUs (Intel Xeon).", "Together these used 39 vCPU-minutes."]}}